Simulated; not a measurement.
{"formula": "Sr2AmNbO6", "space_group": "P2_1/c", "property": "refractive index and optical absorption", "method": {"name": "r²SCAN by independent particles, moved to HSE06's gap, without excitons, local fields, phonons or spin–orbit coupling", "program": "dft", "known_error": "We have no test on magnets, and in our tests on 54 other crystals with direct gaps over 1.2 eV, it missed the refractive index measured below the gap by 3% on average."}, "notes": ["Spin–orbit coupling, which is left out, splits a partly filled f shell, and may change the gap and this spectrum markedly.", "The onsets share the error of HSE06's gap. We have no test on such magnets, and in our tests on four magnetic dioxides of actinides HSE06 missed the measured gap by 0.3 eV on average.", "Coordinates of k are in the reciprocal axes of the conventional cell.", "The remaining notes are on the crystal's structure and ground state.", "Nearly all the compounds of Am from which the hull is built are copies of like elements' compounds, so a missing competing phase is likelier than usual.", "A partly filled 5f shell has several states in r²SCAN, and a calculation can end in one that is up to 0.1 eV per atom above the lowest, with another gap and another ranking of the magnetic orders. In our tests against measurement, r²SCAN bound trivalent americium too weakly, by about 0.8 eV for each Am atom, and tetravalent by 0.4. So it can make americium divalent where it really isn't.", "The ground state's moments on americium are the spins alone, without the orbital moments that spin–orbit coupling brings. In trivalent americium, the usual kind, the orbital moment cancels the spin, so americium may really have no moment.", "r²SCAN puts the filled 5f levels of americium too high and the empty ones too low, so the real gap may be much wider than r²SCAN's, as it was by 1.5 to 2 eV in our tests of three dioxides.", "The ground state's two gaps alone don't show whether spin–orbit coupling has inverted the bands.", "With spin–orbit coupling a gap in r²SCAN is usually too narrow, unless the bands are inverted, so it needn't be nearer the real one than the gap without.", "r²SCAN can choose the wrong magnetic order, or give one to a crystal that really has none."], "caution": "Some of these results are doubtful; see the notes after them.", "structure": {"cell": {"a": 5.875, "b": 5.987, "c": 10.15, "beta": 125.04}, "sites": [["Sr", "4e", 0.2594, 0.0425, 0.7484], ["Am", "2a", 0, 0, 0], ["Nb", "2d", 0.5, 0, 0.5], ["O", "4e", 0.1765, 0.0385, 0.2695], ["O", "4e", 0.271, 0.6909, 0.0436], ["O", "4e", 0.3714, 0.2285, 0.0567]], "relaxed_in": "r²SCAN", "starting_structure": "a guess, made by putting other elements into another crystal's structure, with its cell estimated from like compounds, by learned potentials and a fit to DFT's volumes"}, "values": {"refractive_index_at_long_wavelengths": 2.07, "electronic_permittivity": 4.29, "refractive_index_at_589_nm": 2.16, "refractive_index_at_589_nm_by_polarisation": {"nearly perpendicular to the ab plane": 2.14, "at 10° from a": 2.15, "along b": 2.17}, "birefringence_at_long_wavelengths": 0.02, "birefringence_at_589_nm": 0.029, "abbe_number": 11, "onset_of_direct_absorption_at_1_per_μm_eV": 2.81, "onset_above_band_gap_eV": 0.06, "onset_of_direct_absorption_at_10_per_μm_eV": 2.99, "direct_absorption_at_589_nm_per_μm": 0, "efficiency_of_an_ideal_solar_cell_0.5_μm_thick_by_direct_absorption_percent": 5.9}, "ground_state": {"method": "r²SCAN", "program": "dft", "energy_above_hull_meV_per_atom": 10, "magnetic_order": "ferromagnetic", "kind_of_order_is_decided_in_this_method": false}, "notes_on_the_results": {"notes": ["Every transition is moved up by 2.21 eV, which makes the least direct gap 2.76 eV, as in HSE06. That is also its band gap.", "The transition across r²SCAN's least direct gap, at the zone-boundary point k = (0.5, 0, 0), is forbidden or nearly so: its Kane energy 2|p|²/m is under 0.01 eV. No transition at that point up to 3.0 eV higher has a mean Kane energy of 1 eV.", "The polarisations' onsets lie close together: their spread, from where one reaches 1 per μm to where all do, is 0.03 eV.", "Up to 10 eV, the mean ε₂, smoothed by 0.1 eV, has peaks of 2.1 at 3.1 eV, 2.3 at 4.6 eV and 7.3 at 7.5 eV.", "Sunlight (AM1.5G) offers 3.5 mA/cm² above the band gap of 2.76 eV, of which a film 500 nm thick on a mirror, with no reflection at its front, absorbs 2.6. With only the radiative loss of a perfect absorber with that gap, a film's efficiency would be 5.9%. That is as uncertain as the absorption near the edge.", "The shift exceeds the gap that it corrects, so the strength of the absorption near the edge is uncertain. Where that absorption is strong, the index is uncertain too, even at long wavelengths. In a magnet one shift for all transitions is crude, and those within an ion's own shell, which colour many such crystals, are missing. With Am, spin–orbit coupling could lower the edge by anything from almost nothing to about 1.2 eV, and no value from this spectrum is corrected for that. If p, d or f levels of Am form a band edge, spin–orbit coupling mixes them, which can brighten a weak or forbidden transition, though not one that parity forbids. r²SCAN misplaces the f levels of Am, so the transitions from or to them are unreliable.", "The remaining notes are on the crystal's structure and ground state.", "The magnetic order is undecided, since the lowest states are too close to rank with confidence.", "The gap depends on the order: in r²SCAN and on the same k-points, another state, with opposed spins and no net moment, has a gap that is 0.07 eV wider."]}, "run_times": {"this_property": ["HSE06 single point with band energies, 2 runs (20 atoms, 24 k-points, bands at 5 k-points, spin-polarised): 8.0 to 9.8 min each on 16 vCPUs (Intel Xeon).", "PBEsol+U single point, 2 runs (20 atoms, 8 k-points, spin-polarised): 17 to 29 s each on 4 vCPUs (Intel Xeon).", "PBEsol+U search for the lowest filling of the orbitals (20 atoms, 8 k-points, spin-polarised, light settings): 1.8 min on 4 vCPUs (Intel Xeon).", "r²SCAN single point with independent-particle optics, 2 runs (20 atoms, 192 k-points, spin-polarised): 2.4 min (1 k-point for the optics, 81 empty bands) and 28 min (116 empty bands, k·p interpolation between the k-points) on 16 vCPUs (Intel Xeon).", "Together these used 13 vCPU-hours."]}}